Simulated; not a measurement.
{"formula": "SrCaNI", "space_group": "R3m", "property": "effective masses", "method": {"name": "r²SCAN+rVV10 without spin–orbit coupling or phonons, as the bare bands' conductivity masses, averaged over each edge's carriers at 300 K", "program": "The DFT code and BoltzTraP2 26.3.1", "known_error": "We have no test on bands as narrow as its holes', whose masses depend strongly on the functional, and whose real carriers often hop as small polarons, while in our tests the electrons' masses of 12 semiconductors were 8% off HSE06's."}, "notes": ["A carrier's mass is the harmonic mean over directions.", "The distance to the next band is the least at one k-point, among the states within 0.1 eV of the edge.", "Spin–orbit coupling on its heavy atoms can change the masses markedly.", "Coordinates of k are in the reciprocal axes of the conventional cell.", "The remaining notes are on the crystal's structure and ground state.", "The gap in r²SCAN+rVV10 is typically 20 to 30% too narrow, by our tests."], "structure": {"cell": {"a": 3.889, "c": 22.394}, "sites": [["Sr", "3a", 0, 0, 0], ["Ca", "3a", 0, 0, 0.4453], ["N", "3a", 0, 0, 0.7264], ["I", "3a", 0, 0, 0.2185]], "relaxed_in": "r²SCAN+rVV10", "starting_structure": "a calculated one from the Alexandria database"}, "values": {"electron_mass_mₑ": 0.54, "electron_masses_by_direction_mₑ": {"in the ab plane": 0.51, "along c": 0.61}, "electron_density_of_states_mass_mₑ": 1.3, "effective_density_of_conduction_states_at_300_K_per_cm3": 3.8e+19, "conduction_bottom_at": "zone-boundary point k = (0, 0.5, 1)", "distance_to_the_next_conduction_band_eV": 1.08, "hole_mass_mₑ": 12, "hole_masses_by_direction_mₑ": {"in the ab plane": 9.1, "along c": 38}, "hole_density_of_states_mass_mₑ": 28, "effective_density_of_valence_states_at_300_K_per_cm3": 3.6e+21, "valence_top_at": "near k = (0.3, 0.3, 1.5)", "distance_to_the_next_valence_band_eV": 0.0}, "ground_state": {"method": "r²SCAN+rVV10", "program": "dft", "energy_above_hull_meV_per_atom": 14, "magnetic_order": "none"}, "run_times": {"this_property": ["r²SCAN+rVV10 single point with band energies, 7 runs (4 atoms, 100 k-points): from 5 s (bands at 116 k-points) to 23 s (bands at 278 k-points) on 4 vCPUs, summing to 78 s.", "BoltzTraP2, band interpolation and Boltzmann transport (4 atoms, 3 bands, 678 irreducible k-points): 34 s on 4 vCPUs (Intel Xeon).", "Together these used 7.5 vCPU-minutes."]}}